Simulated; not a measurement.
{"material": "amorphous HfAl₂O₅", "defect": "Ni in place of Al", "method": "These results are calculated by density functional theory, in the hybrid HSE06 unless a key names another functional. The film is modelled by 6 periodic cells, with no surface, which were chosen from 8 for a low energy and a wide gap. First the learned potential PET-MAD-S 1.6 quenched them from the melt at about 70 K/ps, with springs to keep hot anions from pairing. r²SCAN then aged each by keeping whichever of over 100 local disturbances lowered it, and r²SCAN+rVV10 relaxed it to zero stress. Plain r²SCAN then relaxed its atoms once more. Each site is a random Al atom of a cell. The film only relaxes about the defect, and isn't melted or annealed with it, so an impurity that was there during growth may be bonded otherwise. Our plane-wave PAW DFT code relaxed each charge at fixed volume and spin, first in r²SCAN (500 eV) from distorted starts and from the neighbouring charges' structures, and then in HSE06 (450 eV) from the best of those, at the k-point (¼, ¼, ¼), with Γ too for the band edges. Spin–orbit coupling and zero-point motion are left out. Charged cells have Kumagai and Oba's correction, and vertical levels that of Gake et al., both in our own code, with the film's dielectric constants from perturbation theory in r²SCAN, at Γ in one to three of its cells.", "known_error": "In our tests, mostly on vacancies, H and main-group guests in oxides and nitrides, a site's thermodynamic level in HSE06 moved by 0.05 eV in VASP at the same structures (root mean square), by 0.2 in a cell four times as large, and by 0.2 with 60% more starts, which moved a mean of six sites by 0.1. Most hardly moved, and a few by 1 eV or more. Those starts moved HSE06's vertical levels by 0.4 eV, and formation energies in both HSE06 and r²SCAN by 0.2, apart from two sites in Si₃N₄. Where we compared them, HSE06's gaps of such cells lay from about 1.5 eV under measured ones (SiO₂ and AlN) to about 1 over (Nb₂O₅), so whether a level near an edge is in a real film's gap isn't settled.", "check_against_measurements": "In HSE06, eleven vertical levels in amorphous oxides were 0.9 eV from measured absorption, photoemission and detrapping energies (root mean square), which misses our bar of 0.6, though an absorption also has the attraction that these leave out. The error in a change was 1.2 eV, against 2.1 for predicting none. HSE06's thermodynamic levels in two silicate glasses failed against redox potentials in melts: under 80% of pairs were in order, and changes were worse than predicting none. A melt compensates each charge and these cells don't, and the errors follow the defect's charge, by about 1 eV for each unit.", "definitions": "A level is the Fermi level at which two relaxed charges are equal in energy, whatever barrier lies between them. A vertical level keeps the atoms of its first charge, and has no attraction between electron and hole. Each method's edges are its own highest filled and lowest empty levels of the same cell with nothing added. They can be tail states, and they and the film's own traps can lie on the miscoordinated atoms that a fast quench leaves. U is the level at which a charge gains an electron less that at which it loses one. It is given only at sites where every carrier is on or beside the defect, and the spin on the Ni changes in both steps with no bond between anions made or broken, so its mean needn't be the difference of the mean levels. A carrier counts as spread if under about half of it lies in a sphere of 15 atoms' volume. So small a cell can't hold a shallow, hydrogen-like state. A state with no unpaired electron is spin-restricted. Each method has its own state of each charge, which is the lowest that it found, except that one with a spread carrier has to be 0.7 eV lower to count, and one with a carrier trapped elsewhere 0.5 eV. Charges that weren't tried can be lower, as the film itself can trap further carriers. A bond is any contact within 0.45 Å of the covalent radii's sum that no third atom bridges at over 80°. Formation energies have the Fermi level at the method's own valence edge, and exchange atoms with fcc Ni and fcc Al. They leave out what the glass itself gained, where undoing the defect shows a gain. If the Ni held all the change, its formal valence would be the charge plus 3. An atom's spin or share is that in its Voronoi cell.", "charges_tried": ["+1", "0", "−1", "−2"], "site": "4 of 6", "place_angstrom": [6.84, 1.38, 4.79], "bonds_of_the_Al_that_was_there_in_r2scan": "O at 1.77, O at 1.80, O at 1.82, O at 1.91, O at 1.98 Å", "the_host_cells_atoms_by_number_of_bonds_in_r2scan": {"Al": {"4": 11, "5": 14, "6": 3}, "Hf": {"5": 1, "6": 5, "7": 7, "8": 1}, "O": {"3": 56, "4": 14}}, "structure_before_relaxing_made_from_the_r2scan_host": {"lattice_angstrom": [[10.934, -0.14, -0.253], [-0.141, 10.723, 0.307], [-0.256, 0.307, 10.741]], "positions_angstrom": {"Al1": [0.9, 2.64, 5.91], "Al2": [3.0, 7.56, 7.32], "Al3": [10.13, 5.94, 3.9], "Al4": [8.46, 6.09, 8.1], "Al5": [3.9, 10.09, 0.85], "Al6": [1.89, 6.0, 2.63], "Al7": [7.35, 5.9, 5.12], "Al8": [3.39, 3.3, 1.44], "Al9": [8.33, 7.01, 1.86], "Al10": [2.04, 9.38, 3.43], "Al11": [5.08, 3.22, 9.23], "Al12": [4.95, 5.26, 10.71], "Al13": [5.94, 6.22, 2.27], "Al14": [8.97, 0.22, 1.01], "Al15": [9.82, 8.04, 5.86], "Al16": [10.55, 1.04, 7.69], "Al17": [1.89, 9.73, 9.58], "Al18": [10.2, 8.96, 8.16], "Al19": [4.28, 7.53, 0.59], "Al20": [4.8, 0.83, 2.6], "Al21": [3.01, 4.69, 5.43], "Al22": [5.06, 3.91, 3.64], "Al23": [5.84, 6.25, 7.98], "Al24": [6.7, 0.94, -0.03], "Al25": [0.56, 5.75, 6.93], "Al26": [4.24, 2.04, 6.36], "Al27": [8.37, 3.32, 3.87], "Hf28": [4.0, 7.22, 4.4], "Hf29": [5.2, 9.39, 6.72], "Hf30": [0.33, 3.38, 2.32], "Hf31": [2.12, 2.41, 9.11], "Hf32": [7.44, 0.82, 7.65], "Hf33": [1.56, 6.05, 10.22], "Hf34": [10.25, 0.5, 3.95], "Hf35": [8.27, 3.82, 0.59], "Hf36": [10.69, 8.16, 0.79], "Hf37": [6.69, 8.68, 10.14], "Hf38": [0.94, 0.61, 0.81], "Hf39": [10.09, 3.58, 8.93], "Hf40": [7.44, 9.19, 4.22], "Hf41": [1.86, 10.45, 6.56], "O42": [3.47, 10.21, 2.67], "O43": [1.66, 6.58, 8.1], "O44": [9.22, 10.41, 8.23], "O45": [0.13, 1.85, 9.86], "O46": [1.21, 11.11, 8.51], "O47": [4.93, 4.64, 1.82], "O48": [6.63, 3.05, 3.89], "O49": [6.11, 0.31, 3.58], "O50": [8.25, 7.4, 5.01], "O51": [1.39, 4.44, 6.02], "O52": [7.1, 5.65, 6.84], "O53": [1.16, 10.37, 4.58], "O54": [1.91, 2.19, 1.54], "O55": [6.97, 10.4, 6.09], "O56": [7.01, 7.81, 2.64], "O57": [2.44, 1.8, 5.98], "O58": [3.19, 5.27, 3.77], "O59": [5.22, 0.73, 0.87], "O60": [6.11, 3.84, 10.69], "O61": [9.22, 3.45, 2.39], "O62": [10.06, 10.07, 0.39], "O63": [6.19, 1.78, 9.06], "O64": [8.75, 7.68, 0.3], "O65": [9.27, 7.61, 7.56], "O66": [0.29, 8.8, 9.83], "O67": [1.02, 6.71, 1.07], "O68": [3.43, 6.35, 10.47], "O69": [-0.01, 1.0, 6.14], "O70": [8.74, 4.92, 4.53], "O71": [2.76, 9.15, 8.17], "O72": [6.19, 1.91, 6.39], "O73": [0.29, 9.06, 6.97], "O74": [4.41, 7.23, 2.35], "O75": [7.53, 10.19, 0.2], "O76": [0.53, 2.8, 7.7], "O77": [6.3, 9.81, 8.47], "O78": [2.5, 0.6, 10.35], "O79": [4.18, 0.24, 6.24], "O80": [8.42, 4.79, 9.39], "O81": [3.49, 6.19, 6.14], "O82": [5.21, 9.02, 0.2], "O83": [3.61, 3.36, 10.44], "O84": [7.11, 7.07, 8.9], "O85": [5.04, 4.98, 8.83], "O86": [10.49, 1.15, 1.88], "O87": [10.36, 3.62, 0.23], "O88": [-0.1, 6.77, 5.61], "O89": [3.15, 8.67, 5.77], "O90": [0.32, 2.59, 4.22], "O91": [8.98, 2.14, 7.96], "O92": [8.61, 1.71, 4.59], "O93": [10.08, 5.15, 7.61], "O94": [7.62, 5.42, 1.79], "O95": [0.99, 9.52, 2.05], "O96": [8.11, 1.76, 0.65], "O97": [5.64, 8.34, 5.02], "O98": [4.2, 2.47, 2.83], "O99": [4.32, 3.54, 5.32], "O100": [2.15, 4.62, 1.44], "O101": [9.31, 9.54, 5.07], "O102": [4.77, 7.62, 7.74], "O103": [9.88, 7.18, 2.62], "O104": [5.92, 6.62, 0.36], "O105": [5.86, 5.68, 4.08], "O106": [2.15, 7.62, 3.52], "O107": [1.23, 4.25, 9.55], "O108": [3.85, 2.57, 8.04], "O109": [8.52, 10.3, 2.91], "O110": [0.46, 5.19, 3.32], "O111": [2.63, 8.92, 11.02], "Ni112": [6.84, 1.38, 4.79]}}, "gap_in_hse06_ev": 5.54, "gap_in_r2scan_ev": 4.41, "levels": [{"charges": "+1/0", "above_valence_edge_in_hse06_ev": 0.66, "below_conduction_edge_in_hse06_ev": 4.87, "above_valence_edge_in_r2scan_ev": 0.34}, {"charges": "0/−1", "above_valence_edge_in_hse06_ev": 1.85, "below_conduction_edge_in_hse06_ev": 3.68, "above_valence_edge_in_r2scan_ev": 1.49}, {"charges": "−1/−2", "above_valence_edge_in_hse06_ev": 4.82, "below_conduction_edge_in_hse06_ev": 0.72, "above_valence_edge_in_r2scan_ev": 3.8}], "vertical_levels": [{"from_charge": "+1", "to_charge": "0", "above_valence_edge_in_hse06_ev": 1.85, "below_conduction_edge_in_hse06_ev": 3.69}, {"from_charge": "0", "to_charge": "−1", "above_valence_edge_in_hse06_ev": 3.34, "below_conduction_edge_in_hse06_ev": 2.2}, {"from_charge": "−1", "to_charge": "0", "above_valence_edge_in_hse06_ev": 0.6, "below_conduction_edge_in_hse06_ev": 4.93}, {"from_charge": "−1", "to_charge": "−2", "above_valence_edge_in_hse06_ev": 6.05, "below_conduction_edge_in_hse06_ev": -0.51, "notes_on_hse06": ["Here it lies within the conduction band."]}, {"from_charge": "−2", "to_charge": "−1", "above_valence_edge_in_hse06_ev": 3.23, "below_conduction_edge_in_hse06_ev": 2.31}], "u_by_charge_in_hse06_ev": {"0": 1.19, "−1": 2.96}, "states_in_hse06": [{"charge": "+1", "unpaired_electrons": 2, "carriers": "on or beside the defect", "lowest_of_the_charges_tried_at_fermi_levels": "below 0.66 eV", "formation_energy_in_r2scan_ev": 5.64, "correction_included_in_hse06_ev": 0.21, "bonds_of_the_added_Ni": "O at 1.78, O at 1.79, O at 1.84, O at 1.88, O at 1.90 Å", "atoms_with_most_spin": [{"atom": "Ni112", "spin": 1.31}, {"atom": "O92", "spin": 0.27, "from_the_added_atom_angstrom": 1.9, "bonds": "Al at 1.77, Ni at 1.88, Hf at 2.17 Å"}, {"atom": "O72", "spin": 0.26, "from_the_added_atom_angstrom": 1.8, "bonds": "Ni at 1.78, Al at 2.07, Hf at 2.15 Å"}, {"atom": "O49", "spin": 0.23, "from_the_added_atom_angstrom": 1.8, "bonds": "Al at 1.76, Ni at 1.79, Hf at 2.38 Å"}], "other_minima": [{"uncorrected_energy_over_this_in_hse06_ev": 0.1, "unpaired_electrons": 4, "carriers": "some trapped elsewhere in the film"}, {"uncorrected_energy_over_this_in_hse06_ev": 0.38, "unpaired_electrons": 0}], "unpaired_electrons_tried_in_either_method": [0, 2, 4], "starts": {"HSE06": 3, "r²SCAN": 19}, "largest_force_ev_per_angstrom": 0.018}, {"charge": "0", "unpaired_electrons": 1, "carriers": "on or beside the defect", "lowest_of_the_charges_tried_at_fermi_levels": "above 0.66 eV and below 1.85 eV", "formation_energy_in_r2scan_ev": 5.98, "bonds_of_the_added_Ni": "O at 1.83, O at 1.86, O at 1.86, O at 1.92, O at 2.00 Å", "atoms_with_most_spin": [{"atom": "Ni112", "spin": 0.93}, {"atom": "O92", "spin": 0.12, "from_the_added_atom_angstrom": 2.0, "bonds": "Al at 1.75, Ni at 2.00, Hf at 2.07 Å"}], "other_minima": [{"uncorrected_energy_over_this_in_hse06_ev": 0.02, "unpaired_electrons": 3}], "unpaired_electrons_tried_in_either_method": [1, 3], "starts": {"HSE06": 2, "r²SCAN": 11}, "largest_force_ev_per_angstrom": 0.014, "relaxed_positions_of_atoms_that_moved_over_0.15_angstrom": {"O49": [6.24, 0.21, 3.4], "O55": [6.85, 10.5, 6.07]}}, {"charge": "−1", "unpaired_electrons": 2, "carriers": "on or beside the defect", "lowest_of_the_charges_tried_at_fermi_levels": "above 1.85 eV and below 4.82 eV", "formation_energy_in_r2scan_ev": 7.47, "correction_included_in_hse06_ev": 0.08, "bonds_of_the_added_Ni": "O at 1.95, O at 1.98, O at 2.00, O at 2.05, O at 2.05 Å", "atoms_with_most_spin": [{"atom": "Ni112", "spin": 1.73}], "unpaired_electrons_tried_in_either_method": [0, 2], "starts": {"HSE06": 1, "r²SCAN": 12}, "largest_force_ev_per_angstrom": 0.014, "relaxed_positions_of_atoms_that_moved_over_0.15_angstrom": {"O49": [6.16, 0.09, 3.41], "O72": [6.16, 1.97, 6.53]}}, {"charge": "−2", "unpaired_electrons": 1, "carriers": "on or beside the defect", "lowest_of_the_charges_tried_at_fermi_levels": "above 4.82 eV", "formation_energy_in_r2scan_ev": 11.27, "correction_included_in_hse06_ev": 0.47, "bonds_of_the_added_Ni": "O at 1.97, O at 1.98, O at 2.07, O at 2.15 Å", "atoms_with_most_spin": [{"atom": "Ni112", "spin": 0.99}], "other_minima": [{"uncorrected_energy_over_this_in_hse06_ev": 0.28, "unpaired_electrons": 3, "carriers": "some trapped elsewhere in the film"}], "unpaired_electrons_tried_in_either_method": [1, 3], "starts": {"HSE06": 2, "r²SCAN": 14}, "largest_force_ev_per_angstrom": 0.022, "relaxed_positions_of_atoms_that_moved_over_0.15_angstrom": {"O48": [6.64, 3.11, 3.7], "O49": [6.23, -0.01, 3.27], "O55": [6.89, 10.28, 6.14], "O72": [6.14, 2.01, 6.54], "O90": [0.5, 2.56, 4.17], "O92": [8.85, 1.76, 4.58], "O109": [8.7, 10.18, 2.91], "Ni112": [6.48, 1.31, 4.72]}}]}